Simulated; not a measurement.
{"reaction": "YCp2(NiPr2) → YCp2 + NiPr2", "what": "Loss of NiPr2 from bis(cyclopentadienyl)(diisopropylamido)yttrium as a radical, in the gas", "ligands": {"Cp": "cyclopentadienyl", "NiPr2": "diisopropylamido"}, "about": "Each species is calculated as one uncharged molecule in vacuum, in its lowest form found, whatever its form in a real solid, liquid or vapour. Molecules are chosen to fill series, and some have never been made.", "series": ["Loss of NiPr2 from MCp2(NiPr2) as a radical, in the gas", "Loss of X from YCp2X as a radical, in the gas", "Loss of NiPr2 from Y(NiPr2)Z2 as a radical, in the gas"], "method": {"program": "The DFT code, in Gaussian basis sets, with all electrons and scalar relativity (X2C).", "structures": "Shapes, conformers and spins were searched with the learned potential OrbMol-v2. The lowest few of each spin were then relaxed in PBE0-D3(BJ), which also gave the harmonic vibrations. That used x2c-TZVPPall on C and H, and the energies' basis on other atoms.", "energies": "Single points on those structures, each with a search for lower electronic states, in x2c-TZVPPall (quadruple zeta from K on) with added diffuse functions, and with no counterpoise correction. Open shells are unrestricted, and so is a singlet where that lowers it. Each species has the spin that is lowest in ωB97M-V, which is the main method. ωB97M(2) is a double hybrid. Its second-order term can fail badly for a partly filled d shell, above all in the first row.", "CCSD(T)": "On restricted Hartree–Fock orbitals, in x2c-TZVPPall, plus MP2's change on going to x2c-QZVPPall with added diffuse functions. Hf to Hg instead have cc-pwCVTZ-PP and cc-pwCVQZ-PP, with core potentials. The valence is correlated, with any shells just under it, and the rest is frozen. It isn't extrapolated to a complete basis.", "thermal_terms": "An ideal gas at 1 bar, of rigid rotors with PBE0-D3(BJ)'s unscaled harmonic vibrations. The entropy of modes under about 100 cm⁻¹ is damped by Grimme's formula. Only one conformer counts, so entropies and free energies of floppy molecules are rough. All the methods share these terms, and the spin–orbit shift.", "charges_and_bond_orders": "Intrinsic charges and spin populations come from the DFT code's own form of intrinsic atomic orbitals, and bond orders are Wiberg–Mayer indices in similar orbitals.", "spin_orbit_coupling": "Its shift is that of self-consistent two-component PBE0, in a triple-zeta basis with spin–orbit core potentials on heavy atoms. A light degenerate radical has its first-order lowering instead, and a free F, Cl or Br atom has its hydride's shift plus that lowering (an atom's from the DFT code's built-in PBE atom)."}, "check_against_measurements": "This reaction counts as unchecked, as the check had too few cases like it. On 30 measured transition metals' bond enthalpies (nearly all to F, Cl or methyl, and none of them to Zr or Hf), ωB97M-V is off by a mean of 18 kJ/mol (4.8%), and passes the marks that were set beforehand.", "check_of_the_search": "Of 139 random reactions that were searched again, with 2.5 times the effort and other random starts, 0 of 263 species and 2 of 32 saddles came out over 4 kJ/mol lower. The largest fall in a barrier was 41 kJ/mol (13%). The reaction enthalpies moved by a mean of 0.1 kJ/mol (0.04%). That leaves out 1 whose repeat hadn't ended.", "doubts": ["Some of these results are doubtful; see the notes after them."], "products_less_reactants": {"enthalpy_at_298_K_kJ_per_mol": {"ωB97M-V": 363.2, "PBE0-D3(BJ)": 339.7, "r²SCAN-D4": 331.0, "ωB97M(2)": 354.0, "CCSD(T)": 362.8}, "agreement": "The 5 values agree on its sign. They span 32 kJ/mol, or 9% of ωB97M-V's.", "its_parts_kJ_per_mol": {"ωB97M-V electronic energy": 368.2, "spin–orbit shift": 0.0, "PBE0-D3(BJ) zero-point energy": -4.2, "heating to 298 K": -0.8}, "PBE0-D3(BJ)_entropy_at_298_K_J_per_mol_K": 209, "ωB97M-V_Gibbs_energy_at_1_bar_kJ_per_mol": {"298 K": 301, "500 K": 256, "700 K": 212}, "D3(BJ)_dispersion's_part_of_PBE0's_value_kJ_per_mol": 37.4}, "the_broken_bond_in_PBE0-D3(BJ)": {"ligand": "NiPr2", "distances_Å": {"Y–N": 2.183}, "bond_order": 0.79, "relaxed_force_constant_N_per_m": 195, "ligand's_intrinsic_charge_e": -0.38, "ligand's_Bader_charge_e": -0.7, "electronic_energy_to_part_the_unrelaxed_fragments_kJ_per_mol": 364, "their_relaxation_afterwards_kJ_per_mol": {"the rest": -7, "the ligand": -13}}, "ceilings_on_the_rate": {"method": "A rough ceiling, as no path was searched: the equilibrium constant, times the rate at which the two products would rejoin if every collision of hard spheres 5 Å across did so, and at most kT/h. A barrier to rejoining, a change of spin or the need to line up makes the real rate lower, perhaps by powers of ten. It's the forward rate alone, in the high-pressure limit, so a small molecule at a reactor's pressure can be far slower, and a surface far faster. The rates aren't checked against measurements, and an error of 10 kJ/mol changes one 8-fold at 300 °C. The methods share their entropies, whose error can be tenfold too, and isn't in the spread.", "200 °C": {"log10_of_the_rate_per_s": {"ωB97M-V": -19.3, "PBE0-D3(BJ)": -16.7, "r²SCAN-D4": -15.7, "ωB97M(2)": -18.3, "CCSD(T)": -19.2}, "spread_across_methods_in_powers_of_ten": 3.6, "in_ωB97M-V": {"set_by": "the products' parting", "ΔH_kJ_per_mol": 361, "log10_of_the_prefactor_of_exp(−ΔH/RT)_per_s": 20.5}}, "300 °C": {"log10_of_the_rate_per_s": {"ωB97M-V": -12.3, "PBE0-D3(BJ)": -10.1, "r²SCAN-D4": -9.3, "ωB97M(2)": -11.4, "CCSD(T)": -12.2}, "spread_across_methods_in_powers_of_ten": 2.9, "in_ωB97M-V": {"set_by": "the products' parting", "ΔH_kJ_per_mol": 359, "log10_of_the_prefactor_of_exp(−ΔH/RT)_per_s": 20.5}}, "400 °C": {"log10_of_the_rate_per_s": {"ωB97M-V": -7.4, "PBE0-D3(BJ)": -5.5, "r²SCAN-D4": -4.9, "ωB97M(2)": -6.6, "CCSD(T)": -7.3}, "spread_across_methods_in_powers_of_ten": 2.5, "in_ωB97M-V": {"set_by": "the products' parting", "ΔH_kJ_per_mol": 358, "log10_of_the_prefactor_of_exp(−ΔH/RT)_per_s": 20.4}}}, "species": [{"species": "YCp2(NiPr2)", "name": "bis(cyclopentadienyl)(diisopropylamido)yttrium", "formula": "C16H24NY", "spin": "singlet", "starts_relaxed": {"by the learned potential": 40, "by DFT, until clearly higher": 2}, "in_PBE0-D3(BJ)": {"bonds_to_the_centre": [{"ligand": "Cp", "count": 2, "binds": "by 5 of its 5 possible donor atoms", "distances_Å": {"Y–C": [2.647, 2.654, 2.658, 2.666, 2.674]}, "sum_of_those_bonds'_orders": 0.97, "ligand's_intrinsic_charge_e": -0.43}, {"ligand": "NiPr2", "count": 1, "distances_Å": {"Y–N": 2.183}, "bond_order": 0.79, "relaxed_force_constant_N_per_m": 195, "ligand's_intrinsic_charge_e": -0.38}], "angles_degrees": {"Cp–Y–Cp": [127], "Cp–Y–N": [117]}, "centre's_charge_e": {"intrinsic": 1.24, "Bader": 2.01}, "dipole_moment_D": 0.36, "highest_filled_level_eV": -5.1, "orbital_gap_eV": 4.24, "zero_point_energy_kJ_per_mol": 945.8, "entropy_at_298_K_J_per_mol_K": 606, "strongest_harmonic_infrared_bands_[cm⁻¹,km/mol]": [[791, 333], [799, 117], [1218, 192], [2932, 126], [3124, 110]], "atoms_Å": "Y 0.000 0.000 0.000; C 1.840 1.431 -1.294; C 2.384 1.211 -0.016; C 2.639 -0.170 0.117; C 2.281 -0.801 -1.095; C 1.783 0.185 -1.962; H 1.550 2.387 -1.706; H 2.562 1.964 0.736; H 3.075 -0.652 0.980; H 2.356 -1.856 -1.312; H 1.444 0.023 -2.975; C -0.351 1.604 2.101; C -0.606 2.413 0.980; C -1.775 1.932 0.352; C -2.261 0.841 1.106; C -1.379 0.635 2.181; H 0.466 1.722 2.797; H -0.007 3.247 0.648; H -2.240 2.354 -0.527; H -3.141 0.256 0.889; H -1.487 -0.115 2.952; C -2.176 -3.427 1.013; C -0.844 -3.050 0.366; C 0.187 -2.741 1.443; N -0.935 -1.906 -0.506; C -1.674 -2.086 -1.730; C -0.984 -3.017 -2.725; C -1.882 -0.715 -2.361; H -2.543 -2.597 1.623; H -2.072 -4.309 1.651; H -2.934 -3.651 0.262; H -0.479 -3.938 -0.177; H 1.174 -2.565 1.006; H 0.286 -3.552 2.167; H -0.117 -1.859 2.027; H -2.678 -2.500 -1.533; H -0.010 -2.608 -3.005; H -1.582 -3.145 -3.631; H -0.821 -4.007 -2.296; H -0.914 -0.242 -2.584; H -2.463 -0.063 -1.704; H -2.407 -0.775 -3.316"}}, {"species": "YCp2", "name": "bis(cyclopentadienyl)yttrium", "formula": "C10H10Y", "spin": "doublet", "⟨S²⟩_in_ωB97M-V": 0.751, "starts_relaxed": {"by the learned potential": 32, "by DFT, until clearly higher": 3}, "in_PBE0-D3(BJ)": {"bonds_to_the_centre": [{"ligand": "Cp", "count": 2, "binds": "by 5 of its 5 possible donor atoms", "distances_Å": {"Y–C": [2.611, 2.612, 2.614, 2.622, 2.627]}, "sum_of_those_bonds'_orders": 1.11, "ligand's_intrinsic_charge_e": -0.4}], "angles_degrees": {"Cp–Y–Cp": [136]}, "centre's_charge_e": {"intrinsic": 0.79, "Bader": 1.38}, "centre's_intrinsic_spin_population": 0.97, "dipole_moment_D": 0.14, "highest_filled_level_eV": -3.43, "orbital_gap_eV": 1.95, "zero_point_energy_kJ_per_mol": 439.0, "entropy_at_298_K_J_per_mol_K": 425, "strongest_harmonic_infrared_bands_[cm⁻¹,km/mol]": [[788, 168], [795, 180], [851, 52], [1038, 49], [3229, 101]], "atoms_Å": "Y 0.000 0.000 0.000; C 0.299 0.209 -2.585; C 0.656 -1.117 -2.268; C 1.850 -1.074 -1.516; C 2.226 0.276 -1.367; C 1.263 1.071 -2.023; H -0.562 0.514 -3.163; H 0.127 -2.008 -2.573; H 2.388 -1.929 -1.133; H 3.102 0.641 -0.851; H 1.276 2.148 -2.100; C -2.515 0.608 -0.362; C -2.476 -0.087 0.864; C -1.775 0.711 1.792; C -1.385 1.902 1.142; C -1.846 1.837 -0.189; H -2.990 0.266 -1.269; H -2.919 -1.052 1.060; H -1.582 0.462 2.825; H -0.852 2.728 1.589; H -1.716 2.599 -0.943"}}, {"species": "NiPr2", "name": "diisopropylaminyl radical", "formula": "C6H14N", "smiles": "CC(C)[N]C(C)C", "spin": "doublet", "⟨S²⟩_in_ωB97M-V": 0.754}], "notes_on_the_results": {"doubts": ["The DFT code warned of YCp2 in CCSD(T) (large singles), so that method's value is less sure."]}, "run_times": ["search over shapes, conformers and spins, with the learned potential OrbMol-v2, 3 runs (21 to 42 atoms): 61 to 620 s each on 4 vCPUs (AMD EPYC).", "PBE0-D3(BJ) relaxations and vibrations, in the DFT code (42 atoms): 1,201 s on 16 vCPUs (AMD EPYC).", "single points in four functionals, with PBE0's charges and bond orders, in the DFT code (42 atoms): 602 s on 16 vCPUs (AMD EPYC).", "PBE0-D3(BJ) relaxations and vibrations, in the DFT code, 2 runs (21 atoms): 71 to 814 s each on 8 vCPUs (AMD EPYC).", "single points in four functionals, with PBE0's charges and bond orders, in the DFT code, 2 runs (21 atoms): 65 to 491 s each on 8 vCPUs (AMD EPYC).", "PBE0 single points without and with spin–orbit coupling, in the DFT code (42 atoms): 72 s on 16 vCPUs (AMD EPYC).", "CCSD(T) in a triple-zeta basis, and MP2 in a quadruple-zeta one, in the DFT code, 2 runs (21 to 42 atoms): 146 to 221 s each on one H200.", "PBE0 single points without and with spin–orbit coupling, in the DFT code, 2 runs (21 atoms): 93 to 301 s each on 8 vCPUs (AMD EPYC).", "CCSD(T) in a triple-zeta basis, and MP2 in a quadruple-zeta one, in the DFT code, in which at least one calculation stopped for want of memory (21 atoms): 104 s on 16 vCPUs (AMD EPYC).", "CCSD(T) in a triple-zeta basis, and MP2 in a quadruple-zeta one, in the DFT code (21 atoms): 586 s on 32 vCPUs (AMD EPYC).", "PBE0-D3(BJ) single points of the two unrelaxed fragments, in the DFT code (21 atoms): 31 s on 16 vCPUs (AMD EPYC)."]}